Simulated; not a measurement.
{"material": "Sr(001) on C(001) (diamond structure)", "family": "metal films on covalent crystals", "design": {"metal": "Sr(001)", "substrate": "diamond(001)"}, "interface": "Sr(001) on C(001) (diamond structure)", "metal_structure": "fcc", "model": "A clean film on a clean face, at 0 K. It is strained to a common cell with at least six of its atoms to a layer, and never to a smaller one or a multiple of that, even where the two lattices match, so it usually meets the face at many different sites. The work of adhesion is the work to part them, or twice the metal's surface energy if that is less. The contact angle follows from it by the Young–Dupré equation.", "method": "r²SCAN+rVV10 with PAW at 450 eV, in the DFT code. The learned potential PET-MAD searched for the face's reconstruction and the film's placing, and DFT relaxed the lowest that it found, with the ceramic's lower half held and the film's outer layers rigid. There is no dipole correction. Each material's crystal and surface energy, and an insulator's band edges, were calculated once beforehand, and aren't among this design's timed runs.", "check_against_measurements": {"summary": "This method failed its check. The work of adhesion was compared with published wetting, mostly read at second hand. Nearly all is of liquid drops, whose works were divided by 0.78, the median ratio of the liquids' measured tensions to the calculated surface energies. On 27 pairs, changes were 0.65 J/m² off, where 0.45 was allowed and predicting none gives 0.61, and the values were 0.7 J/m² too high on average, perhaps because the measured faces were oxidised. Changes of metal on one crystal were 0.44 off, against 0.70, and changes of crystal 0.92, against 0.36. The angle was not scored, and the height and the barrier are unchecked. Only six of the listed crystals were compared, and no film of Sb, Bi or a compound.", "properties": {}}, "caution": "Some of these results are doubtful; see the notes after them.", "work_of_adhesion_J_per_m2": 0.84, "work_to_part_J_per_m2": 2.0, "work_to_part_before_sides_relax_J_per_m2": 2.93, "work_to_part_by_PET_MAD_J_per_m2": 1.59, "given_back_as_sides_relax_J_per_m2": {"film": 0.22, "ceramic": 0.71}, "contact_angle_degrees": 0, "metal_surface_energy_J_per_m2": 0.42, "ceramic_surface_energy_mean_of_both_faces_J_per_m2": 5.57, "first_layer_above_highest_ceramic_atom_angstrom": 1.81, "first_layer_to_nearest_ceramic_atom": {"Sr–C": {"least_angstrom": 2.48, "mean_angstrom": 2.58, "film_atoms": 6, "film_atoms_near_the_least": 6, "near_means_within_angstrom": 0.35}}, "in_the_top_angstrom_of_a_cell_of_the_bare_face": "4 C", "area_angstrom2": 113.9, "film_principal_strains": [0.066, -0.0317], "angle_as_laid_between_film_shortest_in_plane_bond_and_face_shortest_repeat_degrees": 33.7, "k_mesh": [3, 2, 1], "electron_barrier_with_HSE06_edges_eV": 3.97, "ceramic_HSE06_gap_on_its_mesh_eV": 5.34, "barrier_range_over_the_middle_atoms_eV": 0.63, "barrier_definition": "The bulk's HSE06 conduction edge, lined up on the electrostatic potential at the slab's middle atoms, less the slab's r²SCAN+rVV10 Fermi level. The range is the span of those atoms' line-ups. That span is between single sites of a thin, relaxed slab, and isn't the mean's error. In 173 test designs the innermost atoms alone moved the mean by at most about 0.25 eV.", "bulk_HSE06_and_r2SCAN_edges_seconds_on_16_CPUs": 7, "structure_relaxed_by_PET_MAD": {"cell_angstrom": [[5.032, 7.548, 0.0], [-10.064, 7.548, 0.0], [0.0, 0.0, 30.21]], "elements": ["C", "C", "C", "C", "C", "C", "C", "C", "C", "C", "C", "C", "C", "C", "C", "C", "C", "C", "C", "C", "C", "C", "C", "C", "C", "C", "C", "C", "C", "C", "C", "C", "C", "C", "C", "C", "C", "C", "C", "C", "C", "C", "C", "C", "C", "C", "C", "C", "C", "C", "C", "C", "C", "C", "C", "C", "C", "C", "C", "C", "C", "C", "C", "C", "C", "C", "C", "C", "C", "C", "C", "C", "C", "C", "C", "C", "C", "C", "C", "C", "C", "C", "C", "C", "C", "C", "C", "C", "C", "C", "C", "C", "C", "C", "C", "C", "C", "C", "C", "C", "C", "C", "C", "C", "C", "C", "C", "C", "C", "C", "C", "C", "C", "C", "C", "C", "C", "C", "C", "C", "C", "C", "C", "C", "C", "C", "C", "C", "C", "C", "C", "C", "C", "C", "C", "C", "C", "C", "C", "C", "C", "C", "C", "C", "C", "C", "C", "C", "C", "C", "C", "C", "C", "C", "C", "C", "C", "C", "C", "C", "C", "C", "C", "C", "C", "C", "C", "C", "C", "C", "C", "C", "C", "C", "C", "C", "C", "C", "C", "C", "Sr", "Sr", "Sr", "Sr", "Sr", "Sr", "Sr", "Sr", "Sr", "Sr", "Sr", "Sr", "Sr", "Sr", "Sr", "Sr", "Sr", "Sr", "Sr", "Sr", "Sr", "Sr", "Sr", "Sr"], "positions_angstrom": [[-4.344, 6.292, 5.5], [-4.344, 8.807, 5.5], [-4.344, 11.323, 5.5], [-4.344, 13.839, 5.5], [0.687, 1.26, 5.5], [0.687, 3.776, 5.5], [0.687, 6.292, 5.5], [0.687, 8.807, 5.5], [-4.344, 3.776, 5.5], [-0.688, 6.292, 5.5], [-0.688, 8.808, 5.5], [-0.688, 11.323, 5.5], [-5.72, 6.292, 5.5], [-5.72, 8.808, 5.5], [-5.72, 11.323, 5.5], [-5.72, 13.839, 5.5], [-0.688, 1.26, 5.5], [-0.688, 3.776, 5.5], [-3.866, 5.033, 6.179], [-3.866, 7.549, 6.179], [-3.866, 10.065, 6.179], [-3.866, 12.581, 6.179], [-8.898, 7.549, 6.179], [1.165, 2.517, 6.179], [1.165, 5.033, 6.179], [1.165, 7.549, 6.179], [1.165, 10.065, 6.179], [-1.166, 5.034, 6.179], [-1.166, 7.549, 6.179], [-1.166, 10.065, 6.179], [-6.198, 5.034, 6.179], [-6.198, 7.549, 6.179], [-6.198, 10.065, 6.179], [-6.198, 12.581, 6.179], [3.866, 7.549, 6.179], [-1.166, 2.518, 6.179], [-5.032, 5.033, 7.237], [-5.032, 7.549, 7.237], [-5.032, 10.065, 7.237], [-5.032, 12.581, 7.237], [-0.0, 0.001, 7.237], [-0.0, 2.517, 7.237], [-0.0, 5.033, 7.237], [-0.0, 7.549, 7.237], [-0.0, 10.065, 7.237], [-2.516, 5.033, 6.983], [-2.516, 7.549, 6.983], [-2.516, 10.065, 6.983], [-2.516, 12.581, 6.983], [-7.548, 7.549, 6.983], [-7.548, 10.065, 6.983], [2.516, 5.033, 6.983], [2.516, 7.549, 6.983], [-2.516, 2.517, 6.983], [-2.516, 6.291, 7.928], [-2.516, 8.806, 7.928], [-2.516, 11.322, 7.928], [-7.548, 6.291, 7.928], [-7.548, 8.806, 7.928], [2.516, 3.775, 7.928], [2.516, 6.291, 7.928], [2.516, 8.806, 7.928], [-2.516, 3.775, 7.928], [-5.032, 6.291, 8.072], [-5.032, 8.807, 8.072], [-5.032, 11.323, 8.072], [-5.032, 13.839, 8.072], [-0.0, 1.259, 8.072], [-0.0, 3.775, 8.072], [-0.0, 6.291, 8.072], [-0.0, 8.807, 8.072], [-5.032, 3.775, 8.072], [-3.774, 6.29, 8.896], [-3.774, 8.806, 8.896], [-3.774, 11.322, 8.896], [-3.774, 13.838, 8.896], [-8.806, 8.806, 8.896], [1.258, 3.774, 8.896], [1.258, 6.29, 8.896], [1.258, 8.806, 8.896], [-3.774, 3.774, 8.896], [-1.258, 6.29, 8.896], [-1.258, 8.806, 8.896], [-1.258, 11.322, 8.896], [-6.29, 6.29, 8.896], [-6.29, 8.806, 8.896], [-6.29, 11.322, 8.896], [3.774, 6.29, 8.896], [-1.258, 1.258, 8.896], [-1.258, 3.774, 8.896], [-3.75, 5.032, 9.786], [-3.75, 7.547, 9.786], [-3.75, 10.063, 9.785], [-3.75, 12.579, 9.781], [-8.782, 7.547, 9.779], [1.281, 2.52, 9.784], [1.28, 5.035, 9.788], [1.278, 7.546, 9.79], [1.28, 10.062, 9.788], [-1.28, 5.035, 9.79], [-1.281, 7.546, 9.791], [-1.282, 10.06, 9.787], [-6.314, 5.032, 9.782], [-6.314, 7.548, 9.782], [-6.314, 10.064, 9.783], [-6.315, 12.579, 9.782], [3.746, 7.548, 9.781], [-1.282, 2.519, 9.786], [-5.033, 5.032, 10.61], [-5.032, 7.55, 10.612], [-5.032, 10.063, 10.613], [-5.031, 12.575, 10.606], [-0.004, -0.0, 10.599], [0.002, 2.528, 10.614], [0.0, 5.042, 10.626], [-0.002, 7.542, 10.63], [-0.003, 10.056, 10.621], [-2.516, 5.033, 10.748], [-2.517, 7.547, 10.748], [-2.518, 10.059, 10.743], [-2.518, 12.579, 10.736], [-7.548, 7.547, 10.734], [-7.548, 10.067, 10.738], [2.515, 5.033, 10.74], [2.513, 7.549, 10.743], [-2.517, 2.518, 10.745], [-2.516, 6.29, 11.682], [-2.519, 8.804, 11.687], [-2.521, 11.321, 11.666], [-7.549, 6.288, 11.668], [-7.546, 8.806, 11.663], [2.517, 3.777, 11.676], [2.514, 6.291, 11.669], [2.512, 8.808, 11.678], [-2.515, 3.776, 11.683], [-5.036, 3.774, 11.439], [-5.037, 6.293, 11.441], [-5.027, 8.808, 11.446], [-5.034, 11.32, 11.444], [-5.032, 13.833, 11.43], [-0.004, 1.258, 11.424], [0.003, 3.798, 11.46], [0.001, 6.29, 11.486], [-0.006, 8.79, 11.467], [-3.89, 6.293, 12.468], [-3.884, 8.808, 12.485], [-3.886, 11.322, 12.464], [-3.869, 13.83, 12.466], [-8.893, 8.802, 12.461], [1.166, 3.795, 12.485], [1.158, 6.29, 12.51], [1.158, 8.793, 12.492], [-3.878, 3.772, 12.48], [-1.151, 6.289, 12.521], [-1.162, 8.789, 12.497], [-1.165, 11.322, 12.466], [-6.203, 6.295, 12.474], [-6.199, 8.808, 12.463], [-6.197, 11.321, 12.48], [3.88, 6.279, 12.452], [-1.161, 1.262, 12.468], [-1.157, 3.794, 12.492], [-4.322, 5.03, 13.22], [-4.308, 7.548, 13.246], [-4.298, 10.065, 13.253], [-4.295, 12.589, 13.233], [-9.364, 7.547, 13.126], [0.726, 2.501, 13.18], [0.817, 5.031, 13.324], [0.814, 7.547, 13.326], [0.722, 10.071, 13.198], [-0.792, 5.023, 13.336], [-0.802, 7.547, 13.333], [-0.756, 10.075, 13.234], [-5.775, 5.031, 13.216], [-5.798, 7.544, 13.22], [-5.794, 10.068, 13.228], [-5.777, 12.581, 13.229], [4.319, 7.549, 13.2], [-0.71, 2.506, 13.173], [-9.977, 16.446, 15.525], [-7.292, 13.898, 15.064], [-12.881, 19.1, 15.134], [-7.683, 21.281, 15.07], [-4.829, 18.71, 15.542], [-10.961, 23.842, 15.504], [-10.546, 20.297, 18.537], [-7.356, 17.6, 18.678], [-3.991, 15.097, 18.453], [-13.115, 16.476, 18.698], [-9.876, 13.826, 18.768], [-6.454, 11.414, 18.652], [-10.244, 17.042, 21.677], [-6.889, 14.526, 21.677], [-13.598, 19.558, 21.677], [-7.728, 20.816, 21.677], [-4.373, 18.3, 21.677], [-11.082, 23.332, 21.677], [-10.663, 20.187, 24.71], [-7.308, 17.671, 24.71], [-3.954, 15.155, 24.71], [-13.179, 16.413, 24.71], [-9.824, 13.897, 24.71], [-6.47, 11.381, 24.71]]}, "structure_relaxed_by_DFT": {"cell_angstrom": [[5.032, 7.548, 0.0], [-10.064, 7.548, 0.0], [0.0, 0.0, 30.21]], "elements": ["C", "C", "C", "C", "C", "C", "C", "C", "C", "C", "C", "C", "C", "C", "C", "C", "C", "C", "C", "C", "C", "C", "C", "C", "C", "C", "C", "C", "C", "C", "C", "C", "C", "C", "C", "C", "C", "C", "C", "C", "C", "C", "C", "C", "C", "C", "C", "C", "C", "C", "C", "C", "C", "C", "C", "C", "C", "C", "C", "C", "C", "C", "C", "C", "C", "C", "C", "C", "C", "C", "C", "C", "C", "C", "C", "C", "C", "C", "C", "C", "C", "C", "C", "C", "C", "C", "C", "C", "C", "C", "C", "C", "C", "C", "C", "C", "C", "C", "C", "C", "C", "C", "C", "C", "C", "C", "C", "C", "C", "C", "C", "C", "C", "C", "C", "C", "C", "C", "C", "C", "C", "C", "C", "C", "C", "C", "C", "C", "C", "C", "C", "C", "C", "C", "C", "C", "C", "C", "C", "C", "C", "C", "C", "C", "C", "C", "C", "C", "C", "C", "C", "C", "C", "C", "C", "C", "C", "C", "C", "C", "C", "C", "C", "C", "C", "C", "C", "C", "C", "C", "C", "C", "C", "C", "C", "C", "C", "C", "C", "C", "Sr", "Sr", "Sr", "Sr", "Sr", "Sr", "Sr", "Sr", "Sr", "Sr", "Sr", "Sr", "Sr", "Sr", "Sr", "Sr", "Sr", "Sr", "Sr", "Sr", "Sr", "Sr", "Sr", "Sr"], "positions_angstrom": [[-4.344, 6.292, 5.5], [-4.344, 8.807, 5.5], [-4.344, 11.323, 5.5], [-4.344, 13.839, 5.5], [0.687, 1.26, 5.5], [0.687, 3.776, 5.5], [0.687, 6.292, 5.5], [0.687, 8.807, 5.5], [-4.344, 3.776, 5.5], [-0.688, 6.292, 5.5], [-0.688, 8.808, 5.5], [-0.688, 11.323, 5.5], [-5.72, 6.292, 5.5], [-5.72, 8.808, 5.5], [-5.72, 11.323, 5.5], [-5.72, 13.839, 5.5], [-0.688, 1.26, 5.5], [-0.688, 3.776, 5.5], [-3.866, 5.033, 6.179], [-3.866, 7.549, 6.179], [-3.866, 10.065, 6.179], [-3.866, 12.581, 6.179], [-8.898, 7.549, 6.179], [1.165, 2.517, 6.179], [1.165, 5.033, 6.179], [1.165, 7.549, 6.179], [1.165, 10.065, 6.179], [-1.166, 5.034, 6.179], [-1.166, 7.549, 6.179], [-1.166, 10.065, 6.179], [-6.198, 5.034, 6.179], [-6.198, 7.549, 6.179], [-6.198, 10.065, 6.179], [-6.198, 12.581, 6.179], [3.866, 7.549, 6.179], [-1.166, 2.518, 6.179], [-5.032, 5.033, 7.237], [-5.032, 7.549, 7.237], [-5.032, 10.065, 7.237], [-5.032, 12.581, 7.237], [-0.0, 0.001, 7.237], [-0.0, 2.517, 7.237], [-0.0, 5.033, 7.237], [-0.0, 7.549, 7.237], [-0.0, 10.065, 7.237], [-2.516, 5.033, 6.983], [-2.516, 7.549, 6.983], [-2.516, 10.065, 6.983], [-2.516, 12.581, 6.983], [-7.548, 7.549, 6.983], [-7.548, 10.065, 6.983], [2.516, 5.033, 6.983], [2.516, 7.549, 6.983], [-2.516, 2.517, 6.983], [-2.516, 6.291, 7.928], [-2.516, 8.806, 7.928], [-2.516, 11.322, 7.928], [-7.548, 6.291, 7.928], [-7.548, 8.806, 7.928], [2.516, 3.775, 7.928], [2.516, 6.291, 7.928], [2.516, 8.806, 7.928], [-2.516, 3.775, 7.928], [-5.032, 6.291, 8.072], [-5.032, 8.807, 8.072], [-5.032, 11.323, 8.072], [-5.032, 13.839, 8.072], [-0.0, 1.259, 8.072], [-0.0, 3.775, 8.072], [-0.0, 6.291, 8.072], [-0.0, 8.807, 8.072], [-5.032, 3.775, 8.072], [-3.774, 6.29, 8.896], [-3.774, 8.806, 8.896], [-3.774, 11.322, 8.896], [-3.774, 13.838, 8.896], [-8.806, 8.806, 8.896], [1.258, 3.774, 8.896], [1.258, 6.29, 8.896], [1.258, 8.806, 8.896], [-3.774, 3.774, 8.896], [-1.258, 6.29, 8.896], [-1.258, 8.806, 8.896], [-1.258, 11.322, 8.896], [-6.29, 6.29, 8.896], [-6.29, 8.806, 8.896], [-6.29, 11.322, 8.896], [3.774, 6.29, 8.896], [-1.258, 1.258, 8.896], [-1.258, 3.774, 8.896], [-3.747, 5.032, 9.784], [-3.746, 7.549, 9.785], [-3.748, 10.062, 9.786], [-3.747, 12.578, 9.779], [-8.778, 7.547, 9.776], [1.284, 2.52, 9.782], [1.281, 5.034, 9.788], [1.279, 7.547, 9.79], [1.283, 10.061, 9.787], [-1.282, 5.034, 9.789], [-1.281, 7.548, 9.793], [-1.284, 10.06, 9.787], [-6.316, 5.032, 9.781], [-6.315, 7.549, 9.781], [-6.315, 10.064, 9.784], [-6.317, 12.578, 9.781], [3.745, 7.547, 9.777], [-1.284, 2.52, 9.785], [-5.032, 5.031, 10.608], [-5.031, 7.552, 10.61], [-5.032, 10.062, 10.615], [-5.03, 12.575, 10.604], [-0.0, -0.003, 10.593], [0.002, 2.528, 10.612], [-0.001, 5.041, 10.626], [0.001, 7.544, 10.636], [-0.0, 10.054, 10.621], [-2.514, 5.033, 10.746], [-2.514, 7.55, 10.749], [-2.516, 10.058, 10.746], [-2.517, 12.579, 10.738], [-7.548, 7.548, 10.736], [-7.549, 10.067, 10.741], [2.515, 5.031, 10.742], [2.514, 7.548, 10.74], [-2.515, 2.517, 10.746], [-2.513, 6.292, 11.679], [-2.516, 8.803, 11.693], [-2.519, 11.321, 11.669], [-7.548, 6.289, 11.67], [-7.548, 8.806, 11.667], [2.516, 3.775, 11.681], [2.515, 6.29, 11.669], [2.514, 8.805, 11.677], [-2.515, 3.776, 11.683], [-5.036, 3.768, 11.441], [-5.037, 6.297, 11.441], [-5.022, 8.805, 11.458], [-5.034, 11.32, 11.448], [-5.028, 13.834, 11.431], [-0.002, 1.254, 11.417], [0.003, 3.796, 11.467], [0.001, 6.289, 11.49], [-0.006, 8.796, 11.483], [-3.877, 6.303, 12.472], [-3.87, 8.803, 12.496], [-3.876, 11.318, 12.469], [-3.858, 13.833, 12.474], [-8.887, 8.801, 12.466], [1.176, 3.794, 12.5], [1.169, 6.288, 12.498], [1.178, 8.8, 12.504], [-3.862, 3.767, 12.482], [-1.158, 6.288, 12.508], [-1.169, 8.798, 12.51], [-1.164, 11.313, 12.469], [-6.208, 6.3, 12.47], [-6.214, 8.805, 12.474], [-6.204, 11.323, 12.482], [3.878, 6.281, 12.453], [-1.168, 1.254, 12.462], [-1.173, 3.793, 12.504], [-4.321, 5.029, 13.17], [-4.274, 7.552, 13.28], [-4.273, 10.063, 13.257], [-4.285, 12.588, 13.225], [-9.352, 7.547, 13.14], [0.722, 2.499, 13.16], [0.848, 5.04, 13.34], [0.836, 7.54, 13.316], [0.767, 10.077, 13.218], [-0.829, 5.035, 13.343], [-0.814, 7.544, 13.332], [-0.788, 10.077, 13.274], [-5.766, 5.04, 13.194], [-5.824, 7.54, 13.212], [-5.799, 10.072, 13.204], [-5.777, 12.577, 13.223], [4.318, 7.554, 13.19], [-0.713, 2.5, 13.138], [-9.911, 16.437, 15.401], [-7.306, 13.844, 14.926], [-12.688, 19.049, 14.896], [-7.68, 21.361, 14.93], [-4.953, 18.833, 15.414], [-10.915, 23.846, 15.372], [-10.551, 20.298, 18.497], [-7.343, 17.642, 18.674], [-3.981, 15.15, 18.376], [-13.079, 16.518, 18.606], [-9.837, 13.888, 18.738], [-6.47, 11.427, 18.582], [-10.222, 17.074, 21.555], [-6.868, 14.558, 21.555], [-13.577, 19.59, 21.555], [-7.706, 20.848, 21.555], [-4.352, 18.332, 21.555], [-11.061, 23.364, 21.555], [-10.642, 20.219, 24.588], [-7.287, 17.703, 24.588], [-3.932, 15.187, 24.588], [-13.158, 16.445, 24.588], [-9.803, 13.929, 24.588], [-6.448, 11.413, 24.588]]}, "work_of_adhesion_is_capped": "The calculated work to part is larger than the metal's own work of cohesion, so the work of adhesion is the latter. The work to part is the interface's, and a margin of under about 0.1 J/m² doesn't settle which would break first.", "notes_on_the_results": {"warnings": ["The first layer's atoms have moved sideways against one another by 0.7 Å in rms, so that layer has turned or rearranged under the rest of the film, and the results are for that structure. In PET-MAD this placing takes 1.59 J/m² to part, against a median of 1.59 for all 16."]}, "run_times": ["search of a film's placings with PET-MAD (204 atoms): 150 s on 16 vCPUs (Intel Xeon).", "r²SCAN+rVV10 relaxation of a slab, 5 runs (24 to 204 atoms): 49 to 1,093 s each on 16 vCPUs (Intel Xeon).", "r²SCAN+rVV10 levels of a slab (204 atoms): 68 s on 16 vCPUs (AMD EPYC)."]}